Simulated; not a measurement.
{"material": "amorphous SiO₂/largely crystalline HfO₂ with an oxide layer of 50% Ga and 50% V", "family": "dipole layers between amorphous silica and largely crystalline hafnia", "design": {"dopant": "V", "codopant": "Ga", "share": 50}, "added_cations_1e14_per_cm2": {"Ga": 3.63, "V": 3.63}, "method": "Learned potentials made this structure. NEP89 quenched the two films, and PET-MAD relaxed them, and then, with every mass set to 25 u, melted the middle of the stack at 5000 K, held it at 3200 K for 4.5 ps, cooled it to 1400 K in 9 ps and then to 100 K, and relaxed it. r²SCAN at 500 eV (PAW, Γ point, dipole correction) then relaxed it for up to 12 steps, towards 0.12 eV/Å. Atoms tagged 0 stayed where the potentials put them, and those tagged 2 moved as one body. The undoped stacks' and crystalline oxides' values were calculated beforehand in the DFT code, with the same PAW files. A threshold shift is the vacuum step of a blank, which is the same stack with a layer of HfO₂, less this stack's.", "check_against_measurements": "This method missed its check: for six elements, differences between mean shifts were 0.32 V off, where 0.25 was allowed and predicting no change gives 0.44. That supports a large change's direction, and not its size. The other quantities are unchecked. No measured shift was compared for Ga. No measured shift was compared for V.", "limits": "There is no silicon channel, gate metal or fixed charge, and the layer was put at the interface by hand. The potentials have no explicit long-range electrostatics. PET-MAD's energies favour large dipoles more than r²SCAN's do, so it probably exaggerates differences between layers. The slab's free faces can set its gap. The melt's height is fixed by an assumed volume for each oxide, which the added thickness mostly repeats.", "note": "This is one small glass. Its step scatters from glass to glass by 0.6 to 1.2 V, depending on the layer, so only the mean of many is a prediction. A state's shares are as the DFT code divides it among the atoms, and another division would give other shares.", "zero_of_the_shifts": "The blank only adds HfO₂ to HfO₂, which should shift nothing, yet its vacuum step lies 0.26 ± 0.05 V from that of the stack with no layer, for an unknown cause. So the zero of these shifts is unsure by about that much, and those from the blank were mostly more negative than the measured ones. This layer's mean shift is negative from the blank and positive from the stack with no layer, so the calculation doesn't show which way it moves a threshold.", "threshold_shift_of_all_cells_V": {"mean": -0.063, "standard_error": 0.073, "cells": 124, "mean_from_the_stack_with_no_layer": 0.216}, "r2SCAN": {"vacuum_step_hafnia_less_silica_eV": -2.392, "slab_gap_eV": 1.978, "highest_filled_state_shares": {"O": 0.94, "Si": 0.03, "Hf": 0.0, "V": 0.0, "Ga": 0.02}, "lowest_empty_state_shares": {"O": 0.25, "Si": 0.01, "Hf": 0.01, "V": 0.72, "Ga": 0.01}, "threshold_shift_V": 1.126, "largest_force_left_eV_per_angstrom": 0.066, "dopants": {"Ga": {"effective_coordination_number": 3.91, "oxygen_bond_angstrom": 1.851, "share_of_its_oxygens_on_Si": 0.75, "share_of_its_oxygens_on_Hf": 0.31}, "V": {"effective_coordination_number": 3.77, "oxygen_bond_angstrom": 1.707, "share_of_its_oxygens_on_Si": 0.47, "share_of_its_oxygens_on_Hf": 0.27}}, "Si_O_Si_bridges": 37, "oxygens_on_one_Si": 22, "O_O_bonds": 0}, "structure_from_the_learned_potentials": {"cell_angstrom": [10.5, 10.5, 29.0], "elements": "O O Si O O O O O O Si Si O Si Si Si O O O Si O O O Si O O O Si Si O O Si O O O Si O Si O O Si O O O O O Si O Si O Si Si O O Si Si Si O O O O O Si O O O O Si Si O O O O Hf O O Hf Hf O O Hf O O O Hf O O O O O O O O O Hf O O O Hf Hf O O Hf O Hf O O Hf O Hf O Hf O O O Hf O Hf Hf O O O O O Hf Hf O Hf Hf Hf Hf O O O O O O Hf O O O O Hf O O O V O O O O O O O O O O O V Ga Ga Ga O V O V O Ga O", "tags": "011110111000001011111011111000010110111000100010011000110110111011010101211221211111222112112222112221111222212121111222221121121111112211222222111111111111111111111111", "positions_angstrom": [[4.499, 5.243, 7.933], [2.05, 2.932, 9.657], [7.104, 5.946, 13.532], [9.194, 6.0, 17.129], [2.766, 5.802, 9.877], [5.368, 9.921, 7.762], [2.058, 1.648, 13.809], [8.857, 0.286, 10.111], [0.3, 6.655, 9.164], [0.792, 3.009, 8.583], [7.914, 2.068, 6.309], [8.447, 5.785, 8.442], [2.76, 0.124, 5.568], [0.438, 2.083, 5.798], [9.228, 7.101, 9.111], [2.792, 8.955, 5.155], [0.498, 3.947, 13.785], [8.783, 8.549, 8.41], [9.989, 10.031, 16.429], [5.792, 5.063, 13.947], [8.961, 7.791, 10.607], [0.823, 3.657, 5.414], [3.022, 9.009, 10.961], [5.628, 1.045, 9.729], [8.527, 0.221, 16.571], [7.546, 2.783, 9.791], [3.053, 3.351, 10.832], [3.788, 9.513, 7.956], [1.086, 4.467, 7.864], [6.609, 2.054, 5.304], [2.963, 7.455, 5.986], [5.447, 6.457, 10.065], [4.731, 3.863, 5.678], [6.772, 7.2, 12.649], [4.339, 5.507, 9.503], [4.02, 1.155, 5.15], [1.38, 4.974, 12.909], [6.792, 9.151, 10.315], [4.276, 8.443, 11.737], [8.201, 5.135, 6.985], [9.337, 1.757, 5.556], [6.716, 5.608, 6.416], [9.066, 2.383, 11.84], [8.079, 3.522, 7.013], [2.84, 0.066, 7.188], [6.01, 0.874, 8.178], [4.488, 3.961, 10.236], [5.057, 2.26, 5.836], [9.622, 5.495, 6.215], [8.832, 1.951, 10.265], [7.988, 3.174, 12.776], [3.342, 8.028, 7.463], [1.396, 0.926, 5.108], [5.08, 5.308, 6.403], [1.377, 6.542, 10.37], [4.97, 4.6, 15.242], [7.493, 1.018, 7.499], [3.705, 2.007, 11.508], [0.712, 5.754, 11.643], [1.676, 6.366, 6.003], [2.558, 4.152, 12.133], [6.928, 0.167, 16.549], [10.035, 2.686, 9.483], [4.261, 6.503, 5.605], [3.378, 9.6, 9.514], [6.034, 9.401, 15.99], [0.707, 5.04, 6.352], [8.331, 9.216, 9.907], [0.707, 1.94, 7.38], [6.472, 2.745, 12.402], [5.08, 1.998, 7.449], [3.974, 3.361, 15.002], [9.031, 4.663, 22.353], [5.573, 10.128, 20.263], [3.428, 0.244, 15.898], [3.78, 2.076, 23.458], [7.28, 2.077, 23.46], [3.852, 4.882, 18.256], [5.529, 6.025, 23.833], [0.121, 2.475, 15.07], [1.981, 10.102, 20.145], [5.68, 7.43, 20.034], [9.259, 3.142, 16.522], [5.528, 8.831, 18.622], [0.276, 8.799, 22.077], [9.032, 3.22, 23.882], [3.779, 8.798, 22.074], [1.811, 7.38, 19.491], [6.091, 4.094, 16.353], [3.784, 6.077, 21.875], [8.99, 4.904, 20.276], [8.102, 4.822, 12.876], [7.274, 8.797, 22.075], [9.024, 9.911, 22.36], [7.278, 6.078, 21.875], [9.025, 0.777, 23.832], [3.8, 8.432, 14.68], [2.234, 8.84, 18.21], [5.527, 9.915, 22.363], [7.284, 3.548, 22.066], [2.029, 3.218, 23.876], [0.207, 0.704, 19.748], [6.349, 1.435, 15.792], [5.57, 3.707, 18.557], [9.246, 7.387, 19.695], [0.28, 6.079, 21.873], [5.532, 4.665, 22.351], [5.528, 0.78, 23.839], [0.276, 7.322, 23.463], [8.948, 10.263, 20.223], [3.778, 7.323, 23.463], [1.83, 5.271, 16.561], [9.024, 8.466, 23.887], [5.401, 4.886, 20.248], [8.892, 3.816, 18.425], [3.923, 2.388, 17.899], [7.494, 6.471, 19.797], [0.278, 2.075, 23.457], [2.027, 6.023, 23.829], [3.782, 3.547, 22.065], [2.028, 0.776, 23.83], [0.276, 0.828, 21.873], [3.946, 7.644, 18.211], [7.312, 1.085, 19.76], [7.274, 7.322, 23.464], [4.178, 5.959, 15.734], [0.252, 6.125, 19.824], [2.027, 9.91, 22.358], [3.73, 1.072, 19.702], [3.831, 6.24, 19.754], [7.248, 2.515, 18.208], [9.308, 2.16, 19.535], [2.157, 4.92, 20.204], [0.396, 10.092, 17.857], [3.785, 0.828, 21.876], [2.027, 8.466, 23.886], [2.134, 3.763, 18.262], [7.693, 6.568, 15.0], [7.275, 0.828, 21.876], [0.28, 3.548, 22.063], [5.525, 8.469, 23.892], [2.031, 4.662, 22.351], [9.028, 6.025, 23.831], [5.53, 3.222, 23.878], [1.766, 8.014, 10.853], [8.34, 7.207, 16.493], [1.9, 7.902, 16.454], [6.677, 10.5, 18.147], [5.464, 2.176, 19.953], [3.837, 10.112, 18.345], [1.577, 2.644, 16.524], [9.55, 8.474, 16.145], [7.219, 5.008, 18.474], [1.872, 2.093, 19.472], [0.157, 0.452, 15.304], [8.454, 2.647, 14.273], [1.955, 6.103, 13.983], [4.527, 9.802, 14.982], [5.973, 2.53, 10.668], [5.903, 7.835, 11.187], [7.473, 2.883, 15.846], [4.557, 0.281, 13.504], [2.483, 6.443, 15.641], [2.329, 10.214, 11.899], [3.118, 0.953, 12.762], [7.195, 7.68, 17.826], [3.334, 2.072, 16.092], [0.302, 4.533, 18.519]]}, "structure_after_r2SCAN": {"cell_angstrom": [10.5, 10.5, 29.0], "elements": "O O Si O O O O O O Si Si O Si Si Si O O O Si O O O Si O O O Si Si O O Si O O O Si O Si O O Si O O O O O Si O Si O Si Si O O Si Si Si O O O O O Si O O O O Si Si O O O O Hf O O Hf Hf O O Hf O O O Hf O O O O O O O O O Hf O O O Hf Hf O O Hf O Hf O O Hf O Hf O Hf O O O Hf O Hf Hf O O O O O Hf Hf O Hf Hf Hf Hf O O O O O O Hf O O O O Hf O O O V O O O O O O O O O O O V Ga Ga Ga O V O V O Ga O", "tags": "011110111000001011111011111000010110111000100010011000110110111011010101211221211111222112112222112221111222212121111222221121121111112211222222111111111111111111111111", "positions_angstrom": [[4.499, 5.243, 7.933], [2.06, 2.888, 9.626], [7.064, 5.797, 13.469], [9.184, 5.772, 17.111], [2.766, 5.73, 9.866], [5.368, 9.921, 7.762], [2.027, 1.538, 13.806], [8.861, 0.253, 10.054], [0.321, 6.66, 9.123], [0.792, 3.009, 8.583], [7.914, 2.068, 6.309], [8.447, 5.785, 8.442], [2.76, 0.124, 5.568], [0.438, 2.083, 5.798], [9.248, 7.092, 9.081], [2.792, 8.955, 5.155], [0.417, 3.8, 13.684], [8.787, 8.528, 8.376], [9.932, 9.812, 16.292], [5.724, 4.937, 13.838], [8.982, 7.779, 10.577], [0.823, 3.657, 5.414], [3.04, 8.933, 10.947], [5.651, 1.02, 9.73], [8.452, -0.035, 16.427], [7.565, 2.793, 9.79], [3.058, 3.277, 10.805], [3.788, 9.513, 7.956], [1.086, 4.467, 7.864], [6.609, 2.054, 5.304], [2.963, 7.455, 5.986], [5.452, 6.39, 10.088], [4.731, 3.863, 5.678], [6.791, 7.091, 12.624], [4.342, 5.462, 9.502], [4.02, 1.155, 5.15], [1.315, 4.834, 12.831], [6.805, 9.113, 10.304], [4.311, 8.405, 11.718], [8.201, 5.135, 6.985], [9.337, 1.757, 5.556], [6.716, 5.608, 6.416], [9.069, 2.266, 11.816], [8.079, 3.522, 7.013], [2.84, 0.066, 7.188], [6.01, 0.874, 8.178], [4.493, 3.91, 10.235], [5.057, 2.26, 5.836], [9.622, 5.495, 6.215], [8.835, 1.91, 10.224], [7.967, 3.039, 12.728], [3.342, 8.028, 7.463], [1.396, 0.926, 5.108], [5.08, 5.308, 6.403], [1.378, 6.474, 10.336], [4.924, 4.415, 15.126], [7.493, 1.018, 7.499], [3.68, 1.906, 11.455], [0.68, 5.628, 11.558], [1.676, 6.366, 6.003], [2.548, 4.043, 12.12], [6.856, -0.088, 16.434], [10.044, 2.681, 9.491], [4.261, 6.503, 5.605], [3.364, 9.574, 9.516], [5.937, 9.152, 15.91], [0.707, 5.04, 6.352], [8.336, 9.186, 9.866], [0.707, 1.94, 7.38], [6.45, 2.628, 12.369], [5.08, 1.998, 7.449], [3.914, 3.189, 14.896], [8.956, 4.403, 22.218], [5.49, 9.866, 20.131], [3.343, 0.023, 15.788], [3.704, 1.816, 23.323], [7.204, 1.817, 23.325], [3.787, 4.639, 18.132], [5.453, 5.765, 23.698], [0.066, 2.269, 14.921], [1.906, 9.846, 20.012], [5.613, 7.171, 19.885], [9.215, 2.883, 16.429], [5.459, 8.584, 18.484], [0.2, 8.54, 21.942], [8.957, 2.961, 23.747], [3.704, 8.539, 21.939], [1.723, 7.127, 19.352], [6.041, 3.866, 16.22], [3.708, 5.817, 21.74], [8.911, 4.654, 20.147], [8.083, 4.68, 12.848], [7.198, 8.538, 21.94], [8.949, 9.652, 22.225], [7.202, 5.819, 21.74], [8.95, 0.517, 23.698], [3.73, 8.256, 14.532], [2.163, 8.618, 18.106], [5.452, 9.655, 22.228], [7.209, 3.289, 21.932], [1.953, 2.958, 23.741], [0.137, 0.47, 19.615], [6.27, 1.187, 15.692], [5.497, 3.454, 18.423], [9.164, 7.143, 19.628], [0.204, 5.82, 21.738], [5.457, 4.405, 22.216], [5.453, 0.52, 23.704], [0.201, 7.062, 23.328], [8.883, 10.017, 20.094], [3.703, 7.063, 23.328], [1.76, 5.085, 16.492], [8.948, 8.207, 23.752], [5.329, 4.626, 20.121], [8.825, 3.581, 18.294], [3.849, 2.142, 17.759], [7.423, 6.215, 19.675], [0.202, 1.816, 23.322], [1.952, 5.763, 23.694], [3.706, 3.287, 21.93], [1.952, 0.516, 23.695], [0.2, 0.568, 21.738], [3.862, 7.41, 18.109], [7.262, 0.841, 19.628], [7.199, 7.063, 23.329], [4.121, 5.761, 15.646], [0.173, 5.88, 19.69], [1.952, 9.65, 22.223], [3.668, 0.823, 19.563], [3.755, 5.988, 19.622], [7.184, 2.268, 18.071], [9.229, 1.91, 19.413], [2.089, 4.677, 20.082], [0.328, 9.882, 17.721], [3.71, 0.568, 21.741], [1.952, 8.206, 23.751], [2.065, 3.519, 18.132], [7.653, 6.336, 14.967], [7.2, 0.569, 21.741], [0.204, 3.288, 21.928], [5.449, 8.21, 23.757], [1.956, 4.402, 22.216], [8.953, 5.765, 23.696], [5.455, 2.963, 23.743], [1.8, 7.915, 10.88], [8.334, 6.972, 16.427], [1.853, 7.722, 16.332], [6.625, 10.254, 18.035], [5.401, 1.919, 19.817], [3.774, 9.875, 18.208], [1.498, 2.436, 16.407], [9.525, 8.236, 16.043], [7.138, 4.76, 18.346], [1.807, 1.84, 19.353], [0.088, 0.243, 15.173], [8.406, 2.448, 14.204], [1.88, 5.947, 13.92], [4.462, 9.612, 14.868], [5.972, 2.525, 10.626], [5.935, 7.781, 11.169], [7.409, 2.624, 15.764], [4.524, 0.197, 13.454], [2.427, 6.248, 15.563], [2.317, 10.121, 11.895], [3.098, 0.873, 12.724], [7.173, 7.45, 17.705], [3.243, 1.862, 15.927], [0.238, 4.247, 18.435]]}, "run_times": ["melt and quench of 2 cells with the learned potential PET-MAD, 64 runs (168 atoms): 2,579 to 6,578 s each on 4 vCPUs (AMD EPYC, Intel Xeon).", "r²SCAN relaxation, 128 runs (168 atoms): 126 to 1,663 s each on 16 vCPUs (AMD EPYC, Intel Xeon).", "HSE06 single point, 4 runs (168 atoms): 616 to 1,709 s each on 16 vCPUs (AMD EPYC, Intel Xeon)."]}